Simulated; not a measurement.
{"formula": "Y8P3NS3", "space_group": "R-3m", "property": "relaxed structure and formation energy", "method": {"name": "r²SCAN", "program": "dft", "known_error": "On compounds other than oxides and halides in our tests, it missed measured formation enthalpies by 0.06 eV per atom and volumes by 1.6% on average. Its competing phases and elements may have used any of our builds. Put on one zero, their energies agreed within 0.13 meV per atom in nine of ten, but about one magnetic run in fifty ended in another state."}, "notes": ["A learned potential took the relaxation's first steps, and DFT finished it. No distortion of lower symmetry was looked for, except any that an order of spins or orbitals brings, so the crystal may be unstable against one.", "The hull is built from a list of measured and predicted phases of these elements, in the same method. Most of those were relaxed by a learned potential and then loosely by DFT, which in a few left the potential's cell as it was.", "In our tests the cohesive energies of 22 transition metals missed by 0.4 eV per atom on average, and a compound carries its elements' errors in proportion.", "The states at the Fermi level are averaged over about 0.1 eV.", "A label such as Y1 counts that element's sites, in the structure's order.", "Our list of phases has no other structure of this formula, so none was compared."], "values": {"formation_energy_eV_per_atom": -1.897, "energy_above_hull_meV_per_atom": 78, "cohesive_energy_eV_per_atom": 5.68, "band_gap_eV": 0.0, "states_at_fermi_level_per_eV_per_atom": 0.49, "unenhanced_sommerfeld_coefficient_mJ_per_K2_per_mol_of_atoms": 1.15, "density_g_per_cm3": 4.52, "volume_Å3_per_atom": 22.41, "magnetic_order": "none", "dimensions_of_bonding": 3, "is_polar": false, "nearest_neighbours_Å": {"Y–N": 2.54, "Y–P": 2.73, "Y–S": 2.79}, "neighbours": {"Y1": "3 P at 2.73 Å and 3 S at 2.79 Å [YP₃S₃ octahedron]", "Y2": "1 N at 2.54 Å, 2 P at 2.75 Å, 2 S at 2.79 Å and 4 Y (2 at 3.57 and 2 at 3.61 Å) [YNP₂S₂ square pyramid]", "P": "6 Y (2 at 2.73 and 4 at 2.75 Å)", "N": "6 Y at 2.54 Å", "S": "6 Y at 2.79 Å"}, "lowest_mixture_of_other_formulas": [{"formula": "Y2PS", "space_group": "R-3m", "share_of_atoms": 0.8, "formation_energy_eV_per_atom": -2.142, "structure_is_from": "the Materials Project"}, {"formula": "YN", "space_group": "Fm-3m", "share_of_atoms": 0.133, "formation_energy_eV_per_atom": -1.959, "structure_is_from": "the Materials Project"}, {"formula": "Y", "share_of_atoms": 0.067}], "energy_above_that_mixture_meV_per_atom": 78}, "structure": {"cell": {"a": 7.814, "c": 19.07}, "sites": [["Y", "6c", 0, 0, 0.2475], ["Y", "18h", 0.1524, 0.8476, 0.0778], ["P", "9d", 0.5, 0, 0.5], ["N", "3a", 0, 0, 0], ["S", "9e", 0.5, 0, 0]], "relaxed_in": "r²SCAN", "before_relaxation": {"source": "a calculated one from the Alexandria database", "space_group": "R-3m", "cell": {"a": 7.831, "c": 19.102}, "sites": [["Y", "6c", 0, 0, 0.2475], ["Y", "18h", 0.1521, 0.8479, 0.0776], ["P", "9d", 0.5, 0, 0.5], ["N", "3a", 0, 0, 0], ["S", "9e", 0.5, 0, 0]]}}, "notes_on_the_results": {"notes": ["Through its 3 P and 3 S, Y1 shares edges with 12 Y, and corners with 6 Y (Y–P/S–Y 180°). Through its 2 P, 1 N and 2 S, Y2 shares edges with 8 Y, and corners with 9 Y (Y–P/S/N–Y 99 to 180°).", "The formation energy is relative to hcp Y (ferromagnetic in r²SCAN, unlike the real metal; the moments lower that metal by about 40 meV per Y atom), black P (measured enthalpies usually start from red P or else from white P, which lies higher), N₂ molecules and orthorhombic S₈.", "No lower state came from starting with parallel or opposed spins. The first, coarse run had moments, which died in the relaxation."]}, "run_times": {"relaxation_and_ground_state": ["The learned potential PET-MAD, first guess at the structure, which DFT may not use (15 atoms): 16 s on 4 vCPUs (Intel Xeon).", "r²SCAN single point, 6 runs (15 atoms): from 16 s (98 k-points, light settings) to 61 s (98 k-points, spin-polarised, light settings) on 4 vCPUs (Intel Xeon), summing to 3.4 min.", "r²SCAN single point, 5 runs: from 11 s (15 atoms, 98 k-points, spin-polarised, light settings) to 17 s (30 atoms, 49 k-points, spin-polarised, light settings) on 16 vCPUs, summing to 65 s.", "r²SCAN relaxation, 2 runs (15 atoms, 5×5×5 k-mesh, spin-polarised, 5 steps): 12 to 15 s each on 16 vCPUs (AMD EPYC).", "r²SCAN single point with band energies (15 atoms, 5×5×5 k-mesh, bands at 101 k-points): 11 s on 16 vCPUs (AMD EPYC).", "Together these used 42 vCPU-minutes."]}}